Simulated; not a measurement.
{"fragment": "CH3CNHCH2", "formula": "C3H6N", "face": "CoSi₂(110)", "about": "Part of a network of reactions for the thermal atomic layer deposition of CoSi2 on itself. The slab was cut from the crystal at rev-vdW-DF2's lattice (a = 5.349 Å), and is 7.6 Å thick, with its lowest 60% of atoms held and Co and Si outermost. In rev-vdW-DF2 its surface energy is 16% above that of the lowest face that was tried, (111), at chemical potentials midway between those of the film's equilibria with its two neighbouring solids. In rev-vdW-DF2's tests of this slab with Cl, CO and an adatom, a finer k-mesh than the energies' moved an energy of adsorption by up to 0.03 eV (1.8%), a wider cell (where the site was the same) by 0.02 eV (1.3%), and more held layers by 0.03 eV (1.8%), where the percentages are of those energies' mean size.", "method": "Plane-wave PAW DFT. rev-vdW-DF2 made the structures and vibrations, from starts that learned potentials proposed, and r²SCAN+rVV10, optB88-vdW and RPBE are single points on those structures. optB88-vdW is close kin to rev-vdW-DF2, so their agreement shows little, and RPBE has no dispersion, so it binds large fragments too weakly. A star marks what is adsorbed. Each fragment is alone in its cell on a clean face, where a film that grows is crowded and rough. Energies are electronic, with no zero-point energy unless they say so. The slab is Co30Si60, with its lowest 54 atoms held, in a cell of 1.21 nm² by 25 Å, with a dipole correction. Its k-mesh is 2×2 shifted for structures and 3×3 shifted for energies, which are extrapolated from a Gaussian smearing of 0.2 eV. Each energy had a search for lower electronic states. rev-vdW-DF2's also tested for a magnet, and the other methods have spin only where it found one. Free molecules and solids were relaxed in rev-vdW-DF2 too, in cells and meshes of their own, and each method has one cutoff for them and the slab. Atoms count as bonded within 1.22 times the sum of their covalent radii plus 0.1 Å, and hollows of different stacking aren't told apart. Wavenumbers are with the slab held still, so by the reduced mass the stretch of a bond to one of its atoms is too low, by up to about half where that atom is much the lighter.", "search": "The learned potential PET-MAD relaxed 112 starts, which were made by docking it at random sites. It then tried 64 changes to the lowest. Another learned potential relaxed 144 more starts. DFT relaxed 5 of the proposed structures.", "known_errors": ["Against 9 binding energies of H, O and small molecules on Ru, Rh and Ir, derived from measurements, the mean absolute error was 0.33 eV (29% of the mean size) in rev-vdW-DF2, 0.49 (43%) in r²SCAN+rVV10, 0.33 (29%) in optB88-vdW and 0.29 (25%) in RPBE. In rev-vdW-DF2, all of them were too strong. RPBE's error is mostly that of NH₃ and two alkanes, which it binds too weakly or not at all. In rev-vdW-DF2, 7 differences between them of over 0.2 eV (0.61 on average) were 25% off, and 100% had the right sign. So rev-vdW-DF2 missed our pass mark (0.2 eV and 25%, with differences under 50% off and 85% right in sign). Trends between faces are barely tested. No measured case had a halogen, a precursor or a large ligand, or was on Mo or a compound.", "A random 75 early fragments were searched again, about three times as hard and from another seed. In rev-vdW-DF2 that found a state over 0.1 eV lower (3% of a mean formation energy) in 6 of them, by at most 0.8 eV. The larger ones among them had had about 50 to 65 starts on PET-MAD, where later ones have 112."], "first_starts_that_became_something_else_on_PET-MAD": {"cyclo[C(CH3)CH2NH]*": 1}, "formation_energy_eV": {"reaction": "3 CH4(g) + NH3(g) → CH3CNHCH2* + 4.5 H2(g)", "rev-vdW-DF2": 2.41, "r²SCAN+rVV10": 2.54, "optB88-vdW": 2.41, "RPBE": 3.89, "range": "1.48 eV, 53% of their mean size (0.13 eV without RPBE)", "signs": "agree"}, "in_rev-vdW-DF2": {"bonded": "C to 1 Si; N to 1 Co; C to 1 Co and 1 Si", "bonds_to_the_slab_Å": {"C1–Si(s)": [1.94], "N4–Co(s)": [2.02], "C6–Si(s)": [1.89], "C6–Co(s)": [2.02]}, "own_bonds_Å": {"C1–N4": 1.48, "N4–C6": 1.41, "C6–C7": 1.5}, "bader_charge_e": -1.22, "bader_charges_e": {"C1": -0.29, "N4": -1.03, "C6": -0.4, "C7": 0.02}, "work_function_eV": {"clean": 5.09, "with_it": 4.2}, "d_band_centre_of_the_bonded_atoms_when_clean_eV": -1.17, "largest_move_of_a_slab_atom_Å": 0.36, "poses_and_their_eV_above_it_on_the_structures_mesh": [["C to 1 Si; N to 1 Co; C to 1 Co and 1 Si", 0.0], ["C to 1 Si; C to 1 Co", 0.09], ["C to 1 Co and 1 Si; H to 1 Co; C to 2 Si", 0.43], ["C to 1 Co and 1 Si (×2); H to 1 Co", 0.5]], "structure_Å": "C1 0.00 0.00 1.80; H2 0.25 -0.81 2.51; H3 0.66 0.86 1.97; N4 -1.39 0.47 1.98; H5 -1.54 1.05 2.81; C6 -2.55 -0.23 1.55; C7 -3.70 -0.15 2.51; H8 -4.66 -0.36 2.02; H9 -3.77 0.85 2.98; H10 -3.57 -0.90 3.31; Si(s) 0.03 -0.57 -0.06; Co(s) -1.97 1.10 0.15; Si(s) -2.34 -1.35 0.05"}, "run_times": ["a search for a fragment's poses with the learned potential PET-MAD (100 atoms): 865 s on 16 vCPUs (AMD EPYC).", "relaxations with a learned potential, and not DFT (100 atoms): 24 s on one shared H100.", "rev-vdW-DF2 relaxation of a slab, 6 runs (90 to 100 atoms): 25 to 506 s each on 16 vCPUs (AMD EPYC, Intel Xeon).", "rev-vdW-DF2 single point on a slab, with a search for lower electronic states, 4 runs (90 to 100 atoms): 59 to 913 s each on 16 vCPUs (AMD EPYC, Intel Xeon).", "r²SCAN+rVV10 single point on a slab, with a search for lower electronic states, 2 runs (90 to 100 atoms): 132 to 305 s each on 16 vCPUs (AMD EPYC, Intel Xeon).", "optB88-vdW single point on a slab, with a search for lower electronic states, 2 runs (90 to 100 atoms): 47 to 154 s each on 16 vCPUs (AMD EPYC, Intel Xeon).", "RPBE single point on a slab, with a search for lower electronic states, 2 runs (90 to 100 atoms): 38 to 82 s each on 16 vCPUs (AMD EPYC, Intel Xeon).", "rev-vdW-DF2 force constants of an adsorbate by finite differences in the DFT code, 2 runs (100 atoms): 875 to 1,404 s each on 16 vCPUs (Intel Xeon)."]}